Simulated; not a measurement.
{"property": "core-level binding energies and their shifts (XPS)", "surface": "TiN(111), with a full layer of NH in the places of the next N", "species": "What this step leaves on the surface.", "step": "Ligand's removal by a hydrogen atom, on TiN(111), with a full layer of NH in the places of the next N: first TiCl₄ binds at N–H and loses Cl as HCl; and in this step an H atom takes the grafted group's Cl, as HCl", "equation": "N–TiCl₃* + H → N–TiCl₂* + HCl", "notation": "A star marks what is bound to the surface. The atoms before a grafted atom count the surface's hydrogens that its ligands have taken, and it may be bonded to more.", "molecules": ["TiCl₄, titanium tetrachloride", "H, hydrogen atom", "HCl, hydrogen chloride"], "structure_from": "r²SCAN+rVV10 in our DFT code relaxed it, after a search with a learned potential. In that functional the step's energy is -1.49 eV, where a negative one is downhill. That doesn't show that the step occurs, and the product may have lower forms.", "series": ["Core levels after a step on several surfaces: first TiCl₄ binds at X–H and loses Cl as HCl; and in this step an H atom takes the grafted group's Cl, as HCl, changing the surface", "Core levels after a step on TiN(111), with a full layer of NH in the places of the next N: first TiL₄ binds at N–H and loses L as HL; and in this step an H atom takes the grafted group's L, as HL, changing the ligand L"], "slab": "The slab was cut from the bulk crystal, with 7 atomic layers, of which 4 are Ti. The lowest 3 are held at the bulk's places. A held layer of O covers its back. Here its cell has 49 Ti, 48 N, 12 O, 11 H and 2 Cl in all, on 0.93 nm², which makes 1.08 of the added species per nm². The full, ordered layer is an idealised ending.", "definition": "A binding energy is the energy that takes one electron out of that atom's core shell, with the other electrons relaxed and the nuclei held, as in the main line of an X-ray photoelectron spectrum (XPS). It counts from the Fermi level. For a shift from a gas, the clean face's work function is added. A shift is this line less the other, so that a positive one is a higher binding energy. Its initial-state part is the change in the depth of the shell's Kohn–Sham level without a hole, and its final-state part is the rest, which is negative where the hole is better screened. Satellites, multiplets and vibrations are left out.", "method": "Plane-wave PAW DFT in VASP 6.6.1, in r²SCAN, RPBE and PBEsol, all on that one structure, with a cutoff of 450 eV, real-space projectors, Gaussian smearing of 0.15 eV, a shifted 3×3 mesh, and the Coulomb kernel cut off across the vacuum. The PAW files are Ti_sv, N_GW, O, H and Cl_GW. Each energy is the difference of two self-consistent total energies, with and without the hole (ΔSCF). The hole is spherical and has no spin, and the rest of the core is frozen. The runs have no spin. The electron goes to the Fermi level. Our own classical correction, for a charge and its mirror image with the calculated dipole, takes out the repulsion of the hole's periodic images. Charges are Bader's, from critic2, and count the hole's own. They're only a rough guide to a shift, since a hole makes its atom's basin swell, and the border between two atoms of one element moves easily. So a species' gain of Bader electrons overstates what the hole draws from the slab, most of all where its atom is bonded to the surface. A bond here is a distance within about 0.4 Å of the sum of two covalent radii.", "scale": "The calculation gives only differences, so each functional is made to match one measured line of each element, which no shift depends on: Ti 2p3/2 at 453.8 eV from the Fermi level in titanium (as given by the X-Ray Data Booklet); Cl 2p3/2 at 207.39 eV in HCl gas (as given by Beach, 1985); N 1s at 405.52 eV in NH3 gas (as given by Jana and Herbert, 2023).", "known_errors": "Our lab check was on faces of metals, clean and with atoms or small molecules. r²SCAN missed 19 measured shifts of the substrate's own top atoms by 0.07 eV on average, or 20% of their mean size (RPBE by 0.06 eV and PBEsol by 0.06 eV), and by 0.1 at most, and had the right sign in 15 of the 15 of 0.2 eV or more. It missed 34 binding energies by 0.20 eV on average, or 0.05% (RPBE by 0.26 eV and PBEsol by 0.27 eV), and by 0.7 at most. In a change of those from one species or surface to another it missed by 0.29 eV, or 23% of the changes' mean size. That met our own marks. It had no case like this one, with such a species on this sort of substrate, so these values' errors may be larger. A transition metal's own line in a compound is less sure: r²SCAN missed 6 measured shifts of Ti, Cr, Fe and Co between gases by 0.45 eV on average, or 18% (HSE06 by 0.30 eV). The scale of Ti is set in a metallic crystal, and carries over to other materials less well. On such scales r²SCAN's binding energies of gases were off from measurements by -0.1 to +0.1 eV for Sn, -1.2 to -0.3 eV for Ti, -1.1 to -0.3 eV for Cr, +0.3 to +0.4 eV for Fe and +0.2 to +0.9 eV for Co (at most 0.3%), and no other element was tested. A distance between such a line and another element's has that error too, and shifts between like compounds should be surer. On the molecules by which we chose the PAW files, r²SCAN's shifts differed on average from those of all-electron PySCF, whose whole core relaxes, by 0.09 eV for Ti (3%; 3 molecules; 0.10 eV in the final-state part alone), 0.09 eV for Cl (3%; 7 molecules; 0.03 eV in the final-state part alone) and 0.04 eV for N (1%; 8 molecules; 0.02 eV in the final-state part alone). In tests on Al, Cu or Ru, a line moved by 0.02 eV on average and 0.07 at most with the holes twice as far apart, at the same coverage (6 holes, in PBEsol); by 0.01 eV on average and 0.02 at most with a finer k-mesh (6 holes, in PBEsol); by 0.04 eV on average and 0.14 at most with a cutoff of 600 eV and exact projectors (6 holes, in r²SCAN). At the top of a tall species the holes' distance moved one by 0.11 eV. No thicker slab of a metal was tested. No shift of a surface species from a free molecule was checked against measurements, and such a one also has the error of the face's vacuum level. The lines are for this coverage, and include the field of the species in the other cells. In three PBEsol tests outside metals, a quarter of the coverage moved a line by 0.14 to 0.37 eV, or 14 to 27% of the species' change to the vacuum level. A line also depends on its structure: bonds 0.02 Å shorter moved one molecule's Hf 4f by 0.22 eV.", "substrate": {"about": "Its own lines are of a hole in a supercell of 128 atoms of the bulk crystal, at the slab's calculated lattice. The scales' crystals have lattices of their own, so even a pure metal's line can differ a little from the one that sets its scale.", "binding_energy_eV": {"Ti 2p3/2": {"r²SCAN": 454.73, "RPBE": 454.75, "PBEsol": 454.76}, "N 1s": {"r²SCAN": 397.22, "RPBE": 397.22, "PBEsol": 397.43}}, "clean_face's_work_function_eV": {"r²SCAN": 2.43, "RPBE": 2.39, "PBEsol": 2.54}, "work_function_with_the_species_in_r²SCAN_eV": 4.65}, "lines": [{"line": "Ti 2p3/2", "atom": "Ti1", "which_is": "Ti in Cl2Ti, bonded to 2 Cl, and to 3 N of the surface", "atoms_like_it_with_itself": 1, "bond_lengths_ang": {"Cl": [2.34, 2.34], "surface N": [1.83, 2.1, 2.1]}, "height_over_the_clean_face's_outermost_heavy_atom_ang": 1.2, "doubt": "So cases with and without spin compare poorly.", "binding_energy_eV": {"RPBE": 455.31, "PBEsol": 455.26}, "shifts": [{"from": "the substrate's own line", "eV": {"RPBE": 0.56, "PBEsol": 0.5}, "initial-state_part_in_r²SCAN_eV": 0.51, "final-state_part_in_r²SCAN_eV": 0.17}, {"from": "free TiCl4's Ti bonded to 4 Cl", "eV": {"RPBE": -6.9, "PBEsol": -6.75}, "initial-state_part_in_r²SCAN_eV": -3.69, "final-state_part_in_r²SCAN_eV": -3.42}], "in_r²SCAN": {"bader_charge_without_and_with_the_hole_e": [1.96, 1.61], "species'_gain_of_bader_electrons_with_the_hole": 1.27, "correction_for_the_hole's_images_already_included_eV": 0.0}}, {"line": "Cl 2p3/2", "atom": "Cl2", "which_is": "Cl in Cl2Ti, bonded to Ti", "atoms_like_it_with_itself": 2, "bond_lengths_ang": {"Ti": [2.34]}, "hydrogen_bonds": ["accepted from N, 2.45 Å from the H"], "height_over_the_clean_face's_outermost_heavy_atom_ang": 2.8, "binding_energy_eV": {"r²SCAN": 198.38, "RPBE": 198.32, "PBEsol": 198.36}, "shifts": [{"from": "free TiCl4's Cl bonded to Ti", "eV": {"r²SCAN": -5.22, "RPBE": -5.21, "PBEsol": -5.13}, "initial-state_part_in_r²SCAN_eV": -3.51, "final-state_part_in_r²SCAN_eV": -1.71}], "in_r²SCAN": {"bader_charge_without_and_with_the_hole_e": [-0.67, 0.01], "species'_gain_of_bader_electrons_with_the_hole": 0.52, "correction_for_the_hole's_images_already_included_eV": -0.13}}, {"line": "N 1s", "atom": "N3", "which_is": "surface N bonded to H and 3 Ti, and to Ti of the species", "atoms_like_it_with_itself": 2, "bond_lengths_ang": {"H": [1.02], "Ti": [2.08, 2.1, 2.18], "species Ti": [2.1]}, "height_over_the_clean_face's_outermost_heavy_atom_ang": 0.1, "binding_energy_eV": {"r²SCAN": 397.16, "RPBE": 397.11, "PBEsol": 397.27}, "shifts": [{"from": "the substrate's own line", "eV": {"r²SCAN": -0.06, "RPBE": -0.11, "PBEsol": -0.16}, "initial-state_part_in_r²SCAN_eV": -0.54, "final-state_part_in_r²SCAN_eV": 0.48}], "in_r²SCAN": {"bader_charge_without_and_with_the_hole_e": [-1.59, -1.4], "correction_for_the_hole's_images_already_included_eV": 0.0}}, {"line": "N 1s", "atom": "N4", "which_is": "surface N bonded to 3 Ti, and to Ti of the species", "atoms_like_it_with_itself": 1, "bond_lengths_ang": {"Ti": [2.03, 2.1, 2.1], "species Ti": [1.83]}, "height_over_the_clean_face's_outermost_heavy_atom_ang": 0.1, "binding_energy_eV": {"r²SCAN": 396.36, "RPBE": 396.35, "PBEsol": 396.57}, "shifts": [{"from": "the substrate's own line", "eV": {"r²SCAN": -0.86, "RPBE": -0.86, "PBEsol": -0.86}, "initial-state_part_in_r²SCAN_eV": -0.88, "final-state_part_in_r²SCAN_eV": 0.02}], "in_r²SCAN": {"bader_charge_without_and_with_the_hole_e": [-1.48, -1.3], "correction_for_the_hole's_images_already_included_eV": 0.0}}], "agreement_of_the_functionals": {"shifts_whose_sign_they_agree_on": 4, "shifts_whose_sign_they_disagree_on": 0, "other_shifts_within_0.1_eV_of_zero_in_one_or_more": 1, "their_mean_span": "0.15 eV, or 5% of the shifts' mean size"}, "clean_face's_top_atoms'_binding_energies_in_r²SCAN_eV": ["N bonded to H and 3 Ti, 0.0 Å deep: 396.56", "Ti bonded to 6 N, 1.1 Å deep: 454.92", "N bonded to 6 Ti, 2.3 Å deep: 397.12", "Ti bonded to 6 N, 3.5 Å deep: 454.71"], "structure": {"about": "In Å, with z along the outward normal. The atoms with lines are numbered, and the rest of the species and the slab's nearest atoms follow.", "cell_ang": [[10.347, 0.0, 0.0], [-5.174, 8.961, 0.0], [0.0, 0.0, 23.0]], "atoms": ["Ti1 0.00 0.00 0.00", "Cl2 1.59 0.63 1.60", "N3 0.68 1.63 -1.12", "N4 0.70 -1.23 -1.16", "Cl -1.32 -1.05 1.62", "H 1.08 2.11 -0.31", "Ti 1.56 -2.71 -2.25", "Ti -1.02 1.76 -2.30", "Ti -1.02 -1.30 -2.36", "Ti 1.63 0.22 -2.36", "N -1.76 0.22 -1.12", "Ti 1.58 3.21 -2.32", "H -2.37 0.12 -0.30", "H 3.18 0.26 -0.23", "H -1.83 -2.63 -0.22", "N -0.15 0.24 -3.53", "N -0.14 -2.76 -3.53", "N 2.45 -1.27 -3.53", "N 2.45 1.73 -3.54", "N 3.32 0.24 -1.24", "N -0.15 3.22 -3.52", "N -1.88 -2.77 -1.23", "N -1.87 3.23 -1.21", "N 3.31 -2.74 -1.21", "N 0.71 -4.24 -1.21", "N 3.29 3.20 -1.21", "N 0.72 4.69 -1.22", "H 0.69 -4.18 -0.20", "H 3.27 -2.70 -0.20"]}, "run_times": ["the ground state of a slab in VASP, in PBEsol and then RPBE and then r²SCAN (122 atoms): 2,516 s on 16 vCPUs (Intel Xeon).", "a core hole of a slab in VASP, in PBEsol and then RPBE and then r²SCAN, 4 runs (122 atoms): 2,833 to 4,494 s each on 16 vCPUs (AMD EPYC, Intel Xeon)."]}